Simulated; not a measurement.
{"step": "HCHO* → HCO* + H*", "covered_by": "F*, 12 in the cell, or 11.8 a nm²", "face": "Ru(0001)", "about": "Part of a network of reactions for the thermal atomic layer deposition of Ru on itself. The slab was cut from the crystal at rev-vdW-DF2's lattice (a = 2.711, c = 4.276 Å), and is 6.4 Å thick, with its lowest 50% of atoms held. In rev-vdW-DF2's tests of this slab with Cl, CO and an adatom, a finer k-mesh than the energies' moved an energy of adsorption by up to 0.01 eV (0.5%), a wider cell (where the site was the same) by 0.01 eV (0.6%), and more held layers by 0.07 eV (3.3%), where the percentages are of those energies' mean size.", "method": "Plane-wave PAW DFT in our DFT code. rev-vdW-DF2 made the structures and vibrations, from starts that learned potentials proposed, and r²SCAN+rVV10, optB88-vdW and RPBE are single points on those structures. optB88-vdW is close kin to rev-vdW-DF2, so their agreement shows little. RPBE has no dispersion, so it binds large fragments too weakly, to the slab and to each other. A star marks what is adsorbed. Energies are electronic, with no zero-point energy unless they say so. PET-MAD ran with D3 dispersion. The slab is Ru64, with its lowest 32 atoms held, in a cell of 1.02 nm² by 22.5 Å, with a dipole correction. Its k-mesh is 2×2 shifted for structures and 3×3 shifted for energies, which are extrapolated from a Gaussian smearing of 0.2 eV. Each energy had a search for lower electronic states. rev-vdW-DF2's also tested for a magnet, and the other methods have spin only where it found one. In a bond or a structure the slab's atoms are marked (s) and the layer's (l), and z is from the slab's highest atom under the layer alone. Atoms count as bonded within 1.22 times the sum of their covalent radii plus 0.1 Å, and hollows of different stacking aren't told apart. Wavenumbers are with the slab held still, so by the reduced mass the stretch of a bond to one of its atoms is too low, by up to about half where that atom is much the lighter. The layer is held still too, so the stretch of a heavy atom's bond to one of its light atoms can be several times too low. The layer's copies are spectators, and whatever the equation names is added to them. Every structure has that same count, which stay whole on the slab but are arranged anew, and its energy is taken against the layer alone, as its own search arranged it, which needn't be the lowest way. What is added can squeeze the spectators into the rest of a small cell, which can cost more than on a wide face at this coverage. Only a metal atom that is added, bare or in a complex, may bond to spectators, and not if one of its ligands is their like. Any other bond to one counts as another species, and so as another step. Whether such a layer would form, or last at a process's temperature, isn't tested here. Each reactant and product is at its lowest found, in a cell of its own with the whole layer.", "the_layer_alone_in_rev-vdW-DF2": {"copies_by_their_bonds": {"F to 3 Ru": 8, "F to 1 Ru": 4}}, "search": "The learned potential PET-MAD began 18 scans and 40 guesses with the bonds half made, tried tops in 64 further arrangements of the spectators, and refined the lowest. Another search began from a low pose of HCHO* that DFT had relaxed, and DFT also tried pulling that apart. DFT tried only the lowest few paths, and a lower one may exist. Moves between sites, of the spectators too, are taken to be faster than the step.", "known_errors": ["Against 15 barriers of small molecules on Ru, Rh, Ir and NiAl, derived from measurements (three are those of functionals that match molecular beams, one of them RPBE), the mean absolute error was 0.41 eV (46% of the mean size) in rev-vdW-DF2, 0.50 (55%) in r²SCAN+rVV10, 0.35 (39%) in optB88-vdW and 0.16 (18%) in RPBE. On average rev-vdW-DF2 put the 7 from the gas 0.56 eV (77%) too low, the 5 splittings on the surface 0.29 eV (31%) too low and the 3 recombinations 0.28 eV (22%) too high. In rev-vdW-DF2, 29 differences between them of over 0.2 eV (0.87 on average) were 58% off, and 86% had the right sign. So rev-vdW-DF2 missed our pass mark (0.2 eV and 25%, with differences under 50% off and 85% right in sign). RPBE met it. Trends between faces are barely tested. No measured case had a halogen, a precursor or a large ligand, or was on Mo or a silicide.", "That check is of clean faces. Among spectators only two values were checked, water's binding among O on Ru and CO's barrier to burning among O on Rh (with 0.44 of a layer, against the measured 0.5), and the mean absolute error was 0.18 eV (20% of the mean size) in rev-vdW-DF2, 0.33 (37%) in r²SCAN+rVV10, 0.18 (21%) in optB88-vdW and 0.27 (30%) in RPBE. These are too few for a pass.", "A lower arrangement may exist. A fragment that is no step's reactant has seldom had such a start.", "Of 161 random states and tops on covered faces, a search twice as long from another seed found one lower by over 0.1 eV for 29 (18%), by 1.12 eV at most, and only a higher one for 25. It found one for 1 of the 2 that had none.", "In 14 random cases with no spin in the narrower cells, VASP's r²SCAN+rVV10 gave the saddles' heights over their two ends within 0.008 eV of this program's on average (1.0% of their mean size), and 0.04 eV at worst."], "outcome": "The top is a saddle that was converged on DFT's forces, with a negative curvature along its mode. DFT relaxations from its two sides gave the structures before and after it. Those could stop at 0.05 eV/Å, so either may be a shelf and no true minimum.", "top_above_the_reactants_eV": {"covered": {"rev-vdW-DF2": 1.1, "r²SCAN+rVV10": 1.18, "optB88-vdW": 1.19, "RPBE": 1.11, "range": "0.09 eV, 8% of their mean size (0.09 eV without RPBE)"}, "clean": {"rev-vdW-DF2": 0.13, "r²SCAN+rVV10": 0.1, "optB88-vdW": 0.21, "RPBE": 0.14}}, "top_above_the_free_molecule_eV": {"covered": {"rev-vdW-DF2": -0.1, "r²SCAN+rVV10": -0.09, "optB88-vdW": -0.05, "RPBE": 0.68, "range": "0.78 eV, 339% of their mean size (0.05 eV without RPBE)", "signs": "differ, but only by RPBE's"}, "clean": {"rev-vdW-DF2": -1.27, "r²SCAN+rVV10": -1.51, "optB88-vdW": -1.15, "RPBE": -0.45}}, "top_above_the_products_eV": {"covered": {"rev-vdW-DF2": 0.26, "r²SCAN+rVV10": 0.35, "optB88-vdW": 0.17, "RPBE": -0.04, "range": "0.39 eV, 190% of their mean size (0.18 eV without RPBE)"}, "clean": {"rev-vdW-DF2": 0.55, "r²SCAN+rVV10": 0.6, "optB88-vdW": 0.54, "RPBE": 0.51}}, "reaction_energy_eV": {"covered": {"rev-vdW-DF2": 0.84, "r²SCAN+rVV10": 0.83, "optB88-vdW": 1.03, "RPBE": 1.15, "range": "0.32 eV, 33% of their mean size (0.20 eV without RPBE)", "signs": "agree"}, "clean": {"rev-vdW-DF2": -0.42, "r²SCAN+rVV10": -0.5, "optB88-vdW": -0.33, "RPBE": -0.37}}, "rise_of_the_top_from_the_clean_face_eV": {"rev-vdW-DF2": 1.17, "r²SCAN+rVV10": 1.41, "optB88-vdW": 1.1, "RPBE": 1.13, "range": "0.31 eV, 26% of their mean size (0.31 eV without RPBE)", "signs": "agree"}, "rates": {"about": "By transition-state theory, at kT/h over the highest in free energy of the top and the two sides, with no tunnelling, diffusion or count of equivalent paths. Where two fragments meet, a constant is per site, and is to be multiplied by both coverages. The adsorbate's atoms vibrate harmonically on a rigid slab, with imaginary modes and those under 50 cm⁻¹ raised to that, which understates the entropy of what is loosely bound. They leave out the layer's own vibrations and the entropy of its arrangements.", "°C": [200, 300, 400], "forward": {"rev-vdW-DF2_zero_point_change_to_the_top_eV": -0.19, "rev-vdW-DF2_prefactor_over_the_top_at_300_°C_per_s": "1.2e+13", "log10_rate_constant_per_s": {"rev-vdW-DF2": [3.3, 5.1, 6.3], "r²SCAN+rVV10": [2.4, 4.3, 5.7], "optB88-vdW": [2.3, 4.2, 5.4], "RPBE": [1.2, 3.1, 4.5], "range": [2.1, 2.0, 1.8], "range_without_RPBE": [1.0, 0.9, 0.9]}}, "backward": {"rev-vdW-DF2_zero_point_change_to_the_top_eV": -0.08, "rev-vdW-DF2_prefactor_over_the_top_at_300_°C_per_s": "8.6e+13", "log10_rate_constant_per_s": {"rev-vdW-DF2": [11.9, 12.4, 12.7], "r²SCAN+rVV10": [10.9, 11.5, 12.0], "optB88-vdW": [12.9, 13.1, 13.1], "RPBE": [13.0, 13.1, 13.1], "range": [2.1, 1.6, 1.1], "range_without_RPBE": [2.0, 1.6, 1.1]}}, "from_the_gas": {"about": "Of an ideal gas that is trapped at every collision, and then either leaves or takes this step, on 15 sites a nm². It assumes a free way to where the path begins, which may be a ready hole in the layer, so the real chance may be orders of magnitude lower.", "collisions_per_site_and_s_at_10_Pa": [15000.0, 13000.0, 12000.0], "log10_chance_per_collision_if_the_way_in_is_free": {"rev-vdW-DF2": [-1.5, -1.7, -1.8], "r²SCAN+rVV10": [-1.5, -1.7, -1.8], "optB88-vdW": [-2.0, -2.2, -2.3], "RPBE": [-11.8, -10.4, -9.4], "range": [10.3, 8.7, 7.6], "range_without_RPBE": [0.5, 0.5, 0.5]}}}, "in_rev-vdW-DF2": {"apart": {"HCHO*": "O to 1 Ru", "HCO*": "C to 1 Ru; O to 1 Ru", "H*": "H to 3 Ru"}, "along_the_path": {"before": {"eV_against_the_top_on_the_structures_mesh": -0.39, "parting_C1–H2_Å": 1.24, "bonded": "H to 1 Ru"}, "top": {"eV_against_the_top_on_the_structures_mesh": 0.0, "parting_C1–H2_Å": 1.67, "bonded": "C to 1 Ru; H to 1 Ru"}, "after": {"eV_against_the_top_on_the_structures_mesh": -0.09, "parting_C1–H2_Å": 2.1, "bonded": "C to 1 Ru; H to 3 Ru"}}, "at_the_top": {"bonds_to_the_slab_Å": {"C1–Ru(s)": [2.45], "H2–Ru(s)": [1.68]}, "own_bonds_Å": {"C1–H3": 1.12, "C1–O4": 1.16}, "bader_charge_e": 0.25, "bader_charges_e": {"C1": 0.99, "H2": -0.08, "H3": 0.31, "O4": -0.97}, "work_function_eV": {"the_layer_alone": 7.5, "with_it": 7.35}, "wavenumbers_cm-1": "455i 86 104 197 266 347 592 831 1044 1700 1878 2648", "to_the_nearest_spectators_Å": ["H3–F(l) 1.72", "H2–F(l) 2.37", "H2–F(l) 2.43"], "structure_Å": "C1 0.00 0.00 2.45; H2 1.18 -0.16 1.27; H3 -0.54 -0.99 2.54; O4 0.30 0.86 3.18; Ru(s) 0.10 0.08 0.00; F(l) -1.29 -2.39 1.90; F(l) 1.54 -2.42 1.88; F(l) 2.77 1.67 1.57"}}, "notes": ["Where a top lies below the reactants or the products, the barrier is only the rise to the higher of those."], "doubts": ["The barrier to getting through the layer from the gas has no estimate here, and may be what limits this step.", "Some of these results are doubtful; see the notes after them."], "notes_on_the_results": {"doubts": ["In rev-vdW-DF2 2 of 5 starts of HCO* on the clean face didn't stay as they were. The lowest of those became CO* + H*, 1.00 eV below the given state, which may be short-lived."]}, "run_times": ["a search for a fragment's layers with the learned potential PET-MAD (88 atoms): 1,569 s on 16 vCPUs (AMD EPYC).", "anneals by molecular dynamics, and relaxations with a learned potential, and not DFT (76 atoms): 120 s on one shared H100.", "relaxations with a learned potential, and not DFT (76 atoms): 2 s on one shared H100.", "rev-vdW-DF2 relaxation of a slab in our DFT code, 4 runs (76 atoms): 44 to 110 s each on 16 vCPUs (AMD EPYC).", "rev-vdW-DF2 single point on a slab in our DFT code, with a search for lower electronic states, 3 runs (76 to 80 atoms): 32 to 768 s each on 16 vCPUs (AMD EPYC, Intel Xeon).", "a search for a fragment's poses with the learned potential PET-MAD (68 atoms): 86 s on 16 vCPUs (AMD EPYC).", "a search for a step's saddles with the learned potential PET-MAD, 3 runs (68 to 80 atoms): 425 to 856 s each on 16 vCPUs (AMD EPYC).", "a search for a fragment's poses among spectators with the learned potential PET-MAD (80 atoms): 429 s on 16 vCPUs (Intel Xeon).", "rev-vdW-DF2 search for a saddle and its ends in our DFT code, with the learned potential PET-MAD choosing the steps, 3 runs (80 atoms): 382 to 941 s each on 16 vCPUs (AMD EPYC, Intel Xeon).", "r²SCAN+rVV10 single point on a slab in our DFT code, with a search for lower electronic states, 2 runs (76 to 80 atoms): 122 to 139 s each on 16 vCPUs (AMD EPYC).", "optB88-vdW single point on a slab in our DFT code, with a search for lower electronic states, 2 runs (76 to 80 atoms): 39 to 89 s each on 16 vCPUs (AMD EPYC, Intel Xeon).", "RPBE single point on a slab in our DFT code, with a search for lower electronic states, 2 runs (76 to 80 atoms): 35 to 54 s each on 16 vCPUs (AMD EPYC, Intel Xeon).", "rev-vdW-DF2 force constants of an adsorbate by finite differences in our DFT code (80 atoms): 1,098 s on 16 vCPUs (Intel Xeon)."]}